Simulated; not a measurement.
{"formula": "KNaPaTe3", "space_group": "P2_1/m", "property": "orbital make-up of the electronic states", "method": {"name": "r²SCAN+rVV10, with Löwdin's projections of the states", "program": "our DFT code", "known_error": "In our tests on 61 crystals, our DFT code and VASP agreed within 0.05 eV on a centre and 1 point on a share nine times in ten, but another choice of orbitals often changes a share by 10 to 60% of itself, and typically moves a centre by 0.1 eV, or by 0.3 for an early metal's d and 0.7 for a metal's p."}, "notes": ["Our DFT code projects the states on free atoms' orbitals, made orthogonal by Löwdin's method, and our own script averages over energy, so counts and shares are approximate.", "A shell's centre is the mean energy of the middle 80% of its filled states, over all its element's atoms, and its marks are the means around their 10% and 90% points. Its count includes its share of the bonds, so a formally empty shell has one too.", "Energies are from the valence-band top, and states are counted down to −12 eV, or −17 for K 3p, Pa 6d, Te 5s and Te 5p. A shell may have gaps between its marks, so its centre is a mean and needn't be a level. Weight in a distant band can pull a mark far out, and the centre too.", "In reality the 5f states of Pa are much changed by spin–orbit coupling and by correlation, which are left out, so their figures are only a rough guide.", "The shares of the highest filled and the lowest empty state are means over any states that are degenerate with them. Those within 0.3 eV can differ, since a flatter band nearby can outweigh that state.", "The rest of the states lies in shells that aren't named, such as most elements' outer s, or in no orbital, as between the atoms. Most metals' empty p shells aren't projected on, so their neighbours' counts and shares take in part of that weight.", "The d shell of Pa is wide enough to take in part of the neighbours' states, so its weight in the filled states can be too high.", "These states are calculated without spin–orbit coupling, which would split Te 5p.", "The remaining notes are on the crystal's structure and ground state.", "Few compounds of Pa have been made, so a missing competing phase is likelier than usual.", "A partly filled 5f shell has several states in r²SCAN, and a calculation can end in one that is up to 0.1 eV per atom above the lowest, with another gap and another ranking of the magnetic orders.", "With moments on an open 5f shell, the gap in r²SCAN+rVV10 was typically one to two thirds of HSE06's in our tests, both without spin–orbit coupling, which may narrow them.", "With spin–orbit coupling a gap in r²SCAN+rVV10 is usually too narrow, so it needn't be nearer the real one than the gap without.", "r²SCAN+rVV10 can choose the wrong magnetic order, or give one to a crystal that really has none."], "caution": "The crystal's structure or ground state is in some doubt; see the notes after the results.", "structure": {"cell": {"a": 8.412, "b": 4.567, "c": 10.953, "beta": 92.67}, "sites": [["K", "2e", 0.0796, 0.25, 0.1649], ["Na", "2e", 0.7659, 0.25, 0.5048], ["Pa", "2e", 0.4111, 0.25, 0.8138], ["Te", "2e", 0.1092, 0.25, 0.6649], ["Te", "2e", 0.4353, 0.25, 0.3289], ["Te", "2e", 0.7064, 0.25, 0.0105]], "relaxed_in": "r²SCAN+rVV10", "starting_structure": "a calculated one from the Alexandria database"}, "values": {"filled_shells": {"K 3p": {"electrons_per_atom": 6.0, "centre_eV": -14.25, "lower_mark_eV": -14.3, "upper_mark_eV": -14.2}, "Pa 6d": {"electrons_per_atom": 2.5, "centre_eV": null, "lower_mark_eV": null, "upper_mark_eV": -1.6}, "Pa 5f": {"electrons_per_atom": 1.8, "centre_eV": -0.68, "lower_mark_eV": -2.3, "upper_mark_eV": 0.0}, "Te 5s": {"electrons_per_atom": 1.7, "centre_eV": -10.59, "lower_mark_eV": -11.2, "upper_mark_eV": -9.8}, "Te 5p": {"electrons_per_atom": 4.7, "centre_eV": -2.17, "lower_mark_eV": -3.4, "upper_mark_eV": -1.2}}, "shares_within_0.3_eV_of_the_valence_band_top_percent": {"Pa 5f": 99, "Te 5p": 1}, "shares_within_0.3_eV_of_the_conduction_band_bottom_percent": {"Pa 5f": 82, "Pa 6d": 10, "Te 5p": 5, "the rest": 3}, "shares_of_the_highest_filled_state_percent": {"Pa 5f": 99, "Te 5p": 1}, "shares_of_the_lowest_empty_state_percent": {"Pa 5f": 84, "Pa 6d": 10, "Te 5p": 2, "the rest": 3}}, "ground_state": {"method": "r²SCAN+rVV10", "program": "our DFT code", "energy_above_hull_meV_per_atom": 45, "magnetic_order": "antiferromagnetic"}, "notes_on_the_results": {"notes": ["Part of Pa 6d lies far down, among the s bands, which pull its lower mark down to −10.5 eV, and can pull its centre too, which comes out at −3.49 eV, so neither is given as a value.", "The highest energy at which K 3p holds most of the states is −14.18 eV, and the next band begins 2.60 eV above that.", "The remaining notes are on the crystal's structure and ground state.", "The ground state's moments on protactinium are the spins alone, without the orbital moments that spin–orbit coupling brings. The real moments on protactinium, and their order, may be quite different, or they may vanish.", "The ground state's band edges weren't searched for again with spin–orbit coupling, so its gap with that may be too wide."]}, "run_times": {"this_property": ["Our DFT code, r²SCAN+rVV10 single point with density of states (24 atoms, 48 k-points, 210-point k-mesh for the density of states, spin-polarised): 20 min on 16 vCPUs (Intel Xeon)."]}}